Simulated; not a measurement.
{"formula": "Ca3SnO", "space_group": "Pm-3m", "property": "point defect", "of": {"defect": "Li on Ca's site"}, "method": {"name": "r²SCAN supercell at one k-point, searched from several starting structures in PBEsol, corrected for its size, and set against HSE06's band edges", "program": "VASP 6.6.1, with our DFT code for the band edges and the permittivity, and pydefect 0.10.1 for the correction", "known_error": "Twenty-four acceptors' levels were 0.26 eV from measured ones on average, and mostly too deep; formation energies were 0.5 eV off for Schottky and Frenkel pairs, nearly all in halides, and a like calculation of neutral oxygen vacancies was 0.8 eV off."}, "notes": ["Charges from +1 to −1 were calculated, in a supercell of 50 atoms whose images lie 10.8 Å apart. There, at one mean-value k-point, away from Γ, VASP relaxed eight defect structures with PBEsol, and then, with r²SCAN, the best at each charge that the defect held. A relaxation stops, often at its first step in the second functional, once it is predicted to gain under 4 meV more in the first or 8 meV in the second, and that gain is counted. One that runs out of steps may have up to 50 meV left. The size correction (after Kumagai and Oba) uses a static permittivity of 26, from our DFT code's perturbation theory with r²SCAN. That functional gives this crystal a direct gap of only 0.14 eV, so the permittivity is a rough one, from a coarse k-mesh that avoids the points of high symmetry.", "Only the nearest neighbours are listed, so longer bonds may be left out.", "The values leave out spin–orbit coupling.", "The remaining notes are on the crystal's structure and ground state.", "With spin–orbit coupling a gap in r²SCAN is usually too narrow, so it needn't be nearer the real one than the gap without."], "caution": "Some of these results are doubtful; see the notes after them.", "values": {"host_band_gap_eV": 0.37, "stable_charges": [0, -1], "transition_levels": [{"charges": "0/-1", "above_valence_band_eV": 0.0, "below_conduction_band_eV": 0.37, "kind": "shallow acceptor"}], "formation_energy_with_fermi_level_at_valence_band_top_eV": {"0": 0.26, "-1": 0.26}, "formation_energy_with_fermi_level_in_mid_gap_eV": 0.08, "growth_for_these_energies": {"favours_the_defect": "most", "chemical_potentials_from_elements_at_0_K_eV": {"Li": -0.45, "Ca": -1.1}, "in_equilibrium_with": ["solid CaO from the Materials Project", "solid CaSn from the Materials Project", "solid Li₁₃Sn₅ from the Materials Project"]}}, "structure": {"cell": {"a": 4.817}, "sites": [["Ca", "3c", 0, 0.5, 0.5], ["Sn", "1a", 0, 0, 0], ["O", "1b", 0.5, 0.5, 0.5]], "relaxed_in": "r²SCAN", "starting_structure": "a measured one from the Crystallography Open Database"}, "ground_state": {"method": "r²SCAN", "program": "our DFT code", "energy_above_hull_meV_per_atom": 0, "magnetic_order": "none"}, "notes_on_the_results": {"notes": ["Aligned by the mean electrostatic potential, HSE06's valence-band top lies 0.14 eV below r²SCAN's, and its conduction-band bottom 0.09 eV above r²SCAN's, whose gap is 0.14 eV with the supercell's settings. Unless it is said below, a deep level stays put while those edges move, so its depth changes by that edge's shift.", "The level (0/−1) is shallow: no deeper state of its hole was found by a search that began in PBEsol, and a hydrogen-like model with a calculated band mass of 0.19 free-electron masses binds it by under 0.01 eV.", "At a charge of −1, it has 2 O at 2.41 to 2.49 Å and 4 Sn at 3.43 Å, where Ca had 2 O at 2.41 Å and 4 Sn at 3.41 Å.", "With the Fermi level at the valence-band top, the formation energy is 6.91 eV at a charge of +1. By these runs that charge is never stable, and in a larger cell the defect may not keep it.", "O₂ is taken as no richer than at 1000 K and 1 bar, and all else is at 0 K. With the Fermi level less than 0.11 eV below the conduction-band bottom its energy is below zero, so it would form until it had pushed the Fermi level back.", "The remaining notes are on the crystal's structure and ground state.", "In r²SCAN, a gap as narrow as this crystal's is often half the real one, or less."]}, "run_times": {"this_property": ["Our DFT code, HSE06 single point (5 atoms, 128 k-points): 9 s on 16 vCPUs (AMD EPYC).", "Our DFT code, HSE06 single point with band energies, 4 runs (5 atoms, 128 k-points, bands at 2 k-points): 16 to 19 s each on 16 vCPUs (AMD EPYC), summing to 69 s.", "Our DFT code, r²SCAN single point with band energies (5 atoms, 256 k-points, bands at 4 k-points): 5 s on 4 vCPUs (AMD EPYC).", "Our DFT code, r²SCAN DFPT permittivity and Born charges with their ground state (5 atoms, 5×5×5 k-mesh): 31 s on 4 vCPUs (AMD EPYC).", "Our DFT code, r²SCAN DFPT Γ-point phonons with their ground state (5 atoms, 5×5×5 k-mesh): 1.7 min on 4 vCPUs (AMD EPYC).", "pydefect, finite-size charge corrections, 7 runs: 1 to 2 s each on 4 vCPUs, summing to 13 s.", "Its runs, timed or not, include those on the perfect crystal, and any on an element, but not those behind its hull of competing phases."]}}